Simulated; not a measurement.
{"formula": "Sr2PdAu3Zn4", "space_group": "P-4m2", "property": "optical response and colour of a metal", "method": {"name": "r²SCAN", "program": "dft", "known_error": "In our tests on 21 metals, its reflectance near 633 nm missed the measured one by 4 percentage points in the median, but by 19 to 28 in copper, TiN and AuAl₂, and in an earlier test by 38 in VN."}, "notes": ["The spectrum is that of independent particles, without local fields or spin–orbit coupling. The free electrons' damping isn't calculated, but taken as 0.1 eV. The transitions between bands are smeared by 0.1 eV, and their lifetimes, which would smooth peaks and dips, are left out.", "A reflectance is a flat surface's at normal incidence, and the colour is that of its mirror reflection in daylight. They and ε are means over polarisations. The film is free-standing and has that mean ε, and the sunlight is AM1.5G. The sphere is far smaller than the wavelength, and a value for a range is a mean over photon energy.", "r²SCAN puts the filled d bands of Au too high, so any transitions from them begin too low, in a true metal by some tenths of an eV.", "The lowest plasmon is taken as the first energy at which ε₁ rises through zero with an ε₂ under 2, or under 5 if that zero is sharp. The strongest peak of energy loss can lie far higher. Over 8 eV ε₁ often grazes zero, so the plasmon can be many eV wide, and another zero could have counted. Its energy hasn't been tested against measurement."], "values": {"unscreened_plasma_energy_of_free_electrons_eV": 5.0, "least_unscreened_plasma_energy_over_polarisations_eV": 3.76, "polarisation_of_plasmon_and_onset": "across c", "lowest_plasmon_eV": 8.69, "interband_onset_eV": null, "reflectance_percent": {"450 nm": 65, "550 nm": 69, "633 nm": 71, "650 nm": 71}, "permittivity_at_633_nm": {"ε1": -13, "ε2": 13}, "interband_ε2": {"0.5 eV": 94, "0.75 eV": 48, "1 eV": 37, "1.25 eV": 25, "1.5 eV": 19, "2 eV": 12, "3 eV": 5.6, "5 eV": 4.4}, "plasmonic_quality_−ε1/ε2_at_633_nm": 0.99, "colour_CIELAB": {"L*": 86, "a*": 1, "b*": 3, "C*": 3}, "sunlight_absorbed_by_an_opaque_piece_percent": 27, "daylight_through_a_10_nm_film_percent": 33, "width_of_hyperbolic_range_eV": 0.0, "absorption_of_a_small_sphere_in_water_um2_per_um3": {"400 to 700 nm": 25, "700 to 1350 nm": 4.1}, "mean_interband_ε2_from_800_to_2500_nm": 41}, "structure": {"cell": {"a": 4.513, "c": 10.221}, "sites": [["Sr", "2g", 0, 0.5, 0.2435], ["Pd", "1a", 0, 0, 0], ["Au", "1b", 0.5, 0.5, 0], ["Au", "2g", 0, 0.5, 0.6296], ["Zn", "1c", 0.5, 0.5, 0.5], ["Zn", "1d", 0, 0, 0.5], ["Zn", "2g", 0, 0.5, 0.8802]], "relaxed_in": "r²SCAN", "starting_structure": "a calculated one from the Alexandria database"}, "ground_state": {"method": "r²SCAN", "program": "dft", "energy_above_hull_meV_per_atom": 24, "magnetic_order": "none"}, "notes_on_the_results": {"notes": ["The free electrons' plasma energy is 5.00 eV (5.5 across c and 3.8 along c). The plasmon is given for light polarised across c, where the crystal conducts best. That polarisation's ε₁ first rises through zero at 4.58 eV, but with an ε₂ of 3.0 that is too damped to count as a plasmon. With such a loss a zero counts only if its width is under a fifth of its energy, and this one's width is 1.74 eV. The lowest zero that is sharp, or has little loss, is the plasmon at 8.69 eV.", "Up to 8 eV, the mean ε₂ of the transitions between bands has a local peak of 4.5 at 5.5 eV. For light polarised across c, the ε₂ of the transitions between bands is already over 1 at 0.3 eV, the lowest energy that is looked at, so no onset is given. A clear window, in which it stays under 1 just above the plasmon, is looked for only where the plasmon lies under 5 eV.", "At 633 nm, depending on the polarisation, it reflects 69% across c and 75% along c, a contrast of 6 points.", "Between 0.5 and 5 eV, a small sphere of it in water absorbs with its most prominent peak at 3.92 eV, where its cross-section for each volume is 111 μm² per μm³ and ε is −2.5 + 3.2i for the polarisation that absorbs most. The sphere's plasmon needs ε₁ near −3.5 and a small ε₂.", "From 4.29 eV to 4.57 eV, ε₁ is negative for one polarisation and positive for another, and that is the widest of several such stretches. But to count as hyperbolic it has to be larger in size than ε₂ in both, and no such range is 0.05 eV wide. Within that stretch it comes nearest at 4.42 eV, where ε is −0.65 + 2.8i across c and 0.66 + 3.0i along c."]}, "run_times": {"this_property": ["r²SCAN single point with independent-particle optics (10 atoms, 294 k-points, 147-point k-mesh for the optics, 151 bands, k·p interpolation between the k-points): 91 s on 4 vCPUs (AMD EPYC)."]}}